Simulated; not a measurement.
{"material": "amorphous SiO₂/largely crystalline HfO₂ with an oxide layer of 50% Dy and 50% Gd, at 3.6×10¹⁴ cations/cm²", "family": "thinner and thicker dipole layers between amorphous silica and largely crystalline hafnia", "design": {"dopant": "Dy", "codopant": "Gd", "share": 50, "cations": 4}, "added_cations_1e14_per_cm2": {"Dy": 1.81, "Gd": 1.81}, "method": "Learned potentials made this structure. NEP89 quenched the two films, and PET-MAD relaxed them, and then, with every mass set to 25 u, melted the middle of the stack at 5000 K, held it at 3200 K for 4.5 ps, cooled it to 1400 K in 9 ps and then to 100 K, and relaxed it. r²SCAN in VASP at 420 eV (PAW, Γ point, dipole correction) then relaxed it for up to 12 steps, towards 0.12 eV/Å. Atoms tagged 0 stayed where the potentials put them, and those tagged 2 moved as one body. A threshold shift is the vacuum step of a blank, which is the same stack with a layer of HfO₂, less this stack's. The learned potential is poor for open 4f shells, so it melted Y in place of Dy, and only the DFT relaxation tells the two apart. There Dy is trivalent, with its 4f electrons held in the core, so their levels are left out of the gap. The learned potential is poor for open 4f shells, so it melted Y in place of Gd, and only the DFT relaxation tells the two apart. There Gd is trivalent, with its 4f electrons held in the core, so their levels are left out of the gap. Our DFT code has no PAW file of Eu, Gd or Yb with 4f in the core, so VASP calculated these cells. The undoped ones are our DFT code's. The blank's layer has as many cations as this one. What HSE06 adds to the blank is taken from a blank with eight. No cell was tested for whether bonds still join the silica to the hafnia.", "check_against_measurements": "At this dose the method failed its check. With La, Al and Y, mean shifts from the blank were 0.165 V off, where predicting no shift gives 0.166, though the three came out in the measured order. From the stack with no layer, which wasn't the check's zero, they were 0.05 V off. The measured values were interpolated or scaled from other doses, and the other elements and quantities are unchecked at this one. Measured with Dy alone, in other stacks: about −0.25 V from a 1 nm cap, of which an unknown share reached the interface (Van Elshocht et al., Journal of Vacuum Science and Technology B 27, 209, 2009). Measured with Gd alone, in other stacks: about −0.35 V from a cap of unknown dose, though +0.11 V without the gate's silicon overlayer (Caraveo-Frescas et al., Applied Physics Letters, 2012).", "limits": "There is no silicon channel, gate metal or fixed charge, and the layer was put at the interface by hand. The potentials have no explicit long-range electrostatics. PET-MAD's energies favour large dipoles more than r²SCAN's do, so it probably exaggerates differences between layers. The slab's free faces can set its gap. The melt's height is fixed by an assumed volume for each oxide, which the added thickness mostly repeats.", "note": "This is one small glass. Its step scatters from glass to glass by 0.6 to 1.2 V, depending on the layer, so only the mean of many is a prediction. A state's shares are of its weight inside VASP's PAW spheres, and another division would give other shares.", "caution": "Some of these results are doubtful; see the notes after them.", "zero_of_the_shifts": "The blank only adds HfO₂ to HfO₂, which should shift nothing, yet its vacuum step lies 0.21 ± 0.05 V from that of the stack with no layer, for an unknown cause. So the zero of these shifts is unsure by about that much, and those from the blank were mostly more negative than the measured ones.", "threshold_shift_of_all_cells_V": {"mean": -0.305, "standard_error": 0.072, "cells": 127, "mean_from_the_stack_with_no_layer": -0.09}, "r2SCAN": {"vacuum_step_hafnia_less_silica_eV": -0.606, "slab_gap_eV": 4.194, "highest_filled_state_shares": {"O": 0.88, "Si": 0.0, "Hf": 0.11, "Dy": 0.01, "Gd": 0.0}, "lowest_empty_state_shares": {"O": 0.17, "Si": 0.01, "Hf": 0.77, "Dy": 0.02, "Gd": 0.03}, "threshold_shift_V": -1.062, "largest_force_left_eV_per_angstrom": 0.042, "dopants": {"Dy": {"effective_coordination_number": 4.47, "oxygen_bond_angstrom": 2.213, "share_of_its_oxygens_on_Si": 0.2, "share_of_its_oxygens_on_Hf": 0.8}, "Gd": {"effective_coordination_number": 5.05, "oxygen_bond_angstrom": 2.269, "share_of_its_oxygens_on_Si": 0.36, "share_of_its_oxygens_on_Hf": 0.64}}, "Si_O_Si_bridges": 44, "oxygens_on_one_Si": 8, "O_O_bonds": 0}, "structure_from_the_learned_potentials": {"cell_angstrom": [10.5, 10.5, 28.0], "elements": "O O O Si O O Si O O Si Si Si O O Si Si O Si O Si O Si Si Si O O Si O Si O O O Si Si O O Si O O Si O O Si O O O O O O O O O O Si O Si Si O O Si O O O O O O O O Si O O O O O O O Hf Hf Hf Hf Hf Hf O Hf O Hf O O O O Hf O Hf O O O Hf O O Hf O O O O O O Hf Hf O O O O Hf Hf O O O O O O O O O O Hf O O O O O Hf Hf Hf Hf O Hf O Hf O O O O O Hf O O O Dy O Dy Gd Gd O O", "tags": "1001000010000011101111011111001000101000010000101111001100011000011101012112222121111112122211222211221111112121212121112122212122112222121212211111111111", "positions_angstrom": [[3.147, 9.151, 14.575], [1.394, 6.51, 7.669], [8.62, 4.161, 5.411], [0.402, 5.584, 10.749], [8.257, 10.079, 8.951], [5.277, 7.773, 5.883], [3.845, 8.242, 6.451], [9.301, 0.424, 6.85], [5.104, 8.416, 10.379], [4.896, 7.31, 9.162], [1.675, 0.043, 9.037], [8.517, 4.153, 8.539], [9.757, 8.275, 7.583], [2.667, 0.768, 8.0], [8.599, 10.13, 10.63], [7.06, 2.278, 11.277], [5.736, 2.481, 12.207], [6.628, 7.547, 6.737], [4.214, 6.016, 9.839], [3.203, 10.478, 13.699], [4.044, 2.356, 10.178], [6.499, 6.609, 13.476], [4.367, 3.67, 6.454], [4.764, 8.514, 11.993], [10.106, 0.171, 11.216], [0.343, 3.986, 10.661], [8.228, 4.98, 11.452], [9.612, 5.842, 11.87], [2.022, 5.938, 6.286], [6.277, 7.185, 8.304], [8.475, 8.736, 11.422], [3.202, 4.806, 6.32], [3.911, 0.792, 6.989], [8.727, 9.536, 7.501], [6.545, 2.6, 9.758], [3.847, 7.892, 8.055], [0.994, 9.941, 11.747], [3.892, 2.138, 6.031], [4.679, 3.568, 8.043], [0.535, 7.675, 8.389], [0.061, 2.708, 6.58], [8.159, 3.377, 11.819], [7.195, 4.681, 6.082], [7.486, 8.92, 6.669], [1.434, 8.998, 8.633], [0.747, 5.16, 5.569], [1.646, 0.264, 13.027], [3.81, 9.864, 6.209], [0.088, 6.825, 9.721], [7.622, 0.778, 11.258], [5.998, 8.073, 12.93], [3.095, 2.409, 12.631], [7.202, 4.192, 7.62], [10.064, 4.243, 6.231], [7.032, 5.802, 12.114], [3.482, 5.933, 11.286], [5.148, 2.332, 8.972], [7.341, 6.294, 6.02], [0.371, 0.977, 8.836], [4.249, 2.908, 11.686], [2.062, 10.433, 10.594], [2.702, 7.331, 5.697], [9.688, 4.899, 7.682], [8.979, 2.593, 8.656], [5.714, 4.137, 5.604], [1.894, 5.855, 11.301], [4.112, 4.565, 11.934], [8.202, 5.018, 9.849], [9.943, 1.676, 7.704], [3.732, 7.245, 12.194], [5.21, 1.019, 7.985], [4.195, 9.992, 12.435], [9.803, 0.763, 22.589], [4.026, 4.381, 16.695], [10.039, 9.219, 14.333], [1.054, 3.156, 20.573], [2.806, 4.573, 21.054], [1.054, 1.91, 22.16], [8.06, 7.155, 22.164], [10.462, 3.611, 15.38], [6.306, 4.574, 21.053], [1.048, 3.062, 18.406], [10.156, 1.995, 14.134], [7.806, 7.936, 18.564], [7.803, 2.232, 17.694], [9.103, 6.724, 16.073], [2.879, 7.351, 18.27], [8.065, 8.404, 20.581], [4.732, 9.608, 16.874], [1.056, 5.684, 20.773], [9.807, 9.819, 21.067], [1.057, 8.405, 20.58], [8.075, 4.048, 18.099], [5.47, 5.681, 14.232], [9.81, 8.452, 22.543], [2.805, 8.453, 22.537], [8.055, 1.908, 22.159], [2.803, 3.206, 22.529], [2.68, 1.925, 18.105], [4.621, 8.444, 18.486], [9.804, 3.204, 22.534], [4.554, 0.435, 20.77], [8.232, 8.433, 16.717], [8.203, 0.495, 15.577], [6.008, 7.108, 18.322], [6.187, 4.269, 18.863], [3.281, 0.448, 16.799], [2.547, 5.724, 17.213], [4.557, 5.688, 20.765], [10.353, 6.595, 14.425], [6.303, 3.205, 22.524], [4.988, 1.693, 17.229], [2.803, 9.822, 21.063], [10.037, 0.443, 15.427], [2.81, 6.011, 22.582], [6.416, 9.623, 18.951], [8.057, 0.431, 20.774], [9.864, 4.061, 18.987], [9.788, 9.317, 18.921], [2.817, 9.795, 18.868], [2.805, 0.765, 22.585], [2.71, 4.389, 18.922], [1.053, 0.433, 20.776], [4.552, 3.161, 20.57], [6.305, 9.822, 21.062], [0.168, 2.076, 16.744], [6.307, 6.011, 22.581], [8.818, 4.6, 16.05], [8.061, 3.156, 20.572], [8.058, 5.684, 20.77], [9.438, 7.831, 13.005], [4.478, 3.254, 18.318], [4.554, 1.911, 22.154], [4.558, 7.157, 22.16], [9.806, 6.009, 22.586], [9.807, 4.571, 21.058], [3.421, 1.115, 14.863], [1.057, 7.156, 22.165], [0.567, 7.258, 16.968], [6.308, 8.453, 22.534], [8.591, 6.199, 18.001], [4.556, 8.41, 20.578], [6.303, 0.764, 22.583], [1.084, 8.737, 18.331], [1.376, 4.012, 14.021], [2.743, 6.232, 15.327], [7.884, 7.019, 14.257], [3.685, 4.506, 14.464], [1.285, 9.931, 16.606], [6.802, 0.441, 17.141], [0.937, 2.633, 12.4], [1.473, 7.998, 14.98], [0.77, 8.408, 12.142], [1.07, 4.424, 16.893]]}, "structure_after_r2SCAN": {"cell_angstrom": [10.5, 10.5, 28.0], "elements": "O O O Si O O Si O O Si Si Si O O Si Si O Si O Si O Si Si Si O O Si O Si O O O Si Si O O Si O O Si O O Si O O O O O O O O O O Si O Si Si O O Si O O O O O O O O Si O O O O O O O Hf Hf Hf Hf Hf Hf O Hf O Hf O O O O Hf O Hf O O O Hf O O Hf O O O O O O Hf Hf O O O O Hf Hf O O O O O O O O O O Hf O O O O O Hf Hf Hf Hf O Hf O Hf O O O O O Hf O O O Dy O Dy Gd Gd O O", "tags": "1001000010000011101111011111001000101000010000101111001100011000011101012112222121111112122211222211221111112121212121112122212122112222121212211111111111", "positions_angstrom": [[3.068, 9.039, 14.474], [1.394, 6.51, 7.669], [8.62, 4.161, 5.411], [0.317, 5.553, 10.693], [8.257, 10.079, 8.951], [5.277, 7.773, 5.883], [3.845, 8.242, 6.451], [9.301, 0.424, 6.85], [5.077, 8.407, 10.378], [4.896, 7.31, 9.162], [1.675, 0.043, 9.037], [8.517, 4.153, 8.539], [9.757, 8.275, 7.583], [2.667, 0.768, 8.0], [8.516, 10.094, 10.622], [6.994, 2.253, 11.296], [5.648, 2.43, 12.2], [6.628, 7.547, 6.737], [4.2, 6.002, 9.796], [3.091, 10.401, 13.658], [4.008, 2.302, 10.141], [6.33, 6.518, 13.43], [4.367, 3.67, 6.454], [4.658, 8.485, 11.974], [10.029, 0.096, 11.189], [0.199, 3.963, 10.544], [8.134, 4.964, 11.417], [9.527, 5.808, 11.809], [2.022, 5.938, 6.286], [6.277, 7.185, 8.304], [8.333, 8.684, 11.366], [3.202, 4.806, 6.32], [3.911, 0.792, 6.989], [8.727, 9.536, 7.501], [6.525, 2.606, 9.769], [3.847, 7.892, 8.055], [0.9, 9.843, 11.723], [3.892, 2.138, 6.031], [4.679, 3.568, 8.043], [0.535, 7.675, 8.389], [0.061, 2.708, 6.58], [8.084, 3.37, 11.815], [7.195, 4.681, 6.082], [7.486, 8.92, 6.669], [1.434, 8.998, 8.633], [0.747, 5.16, 5.569], [1.527, 0.16, 13.013], [3.81, 9.864, 6.209], [0.039, 6.827, 9.696], [7.569, 0.761, 11.257], [5.848, 8.01, 12.948], [2.982, 2.379, 12.58], [7.202, 4.192, 7.62], [10.064, 4.243, 6.231], [6.915, 5.783, 12.042], [3.414, 5.886, 11.212], [5.148, 2.332, 8.972], [7.341, 6.294, 6.02], [0.371, 0.977, 8.836], [4.166, 2.854, 11.655], [1.991, 10.403, 10.608], [2.702, 7.331, 5.697], [9.688, 4.899, 7.682], [8.979, 2.593, 8.656], [5.714, 4.137, 5.604], [1.829, 5.756, 11.207], [4.032, 4.512, 11.854], [8.123, 5.016, 9.82], [9.943, 1.676, 7.704], [3.606, 7.222, 12.1], [5.21, 1.019, 7.985], [4.103, 9.976, 12.388], [9.515, 0.621, 22.393], [3.734, 4.235, 16.542], [9.832, 9.152, 14.192], [0.766, 3.014, 20.377], [2.518, 4.431, 20.858], [0.765, 1.768, 21.965], [7.771, 7.013, 21.968], [10.211, 3.481, 15.22], [6.018, 4.432, 20.858], [0.762, 2.954, 18.237], [9.931, 1.872, 13.98], [7.531, 7.811, 18.377], [7.522, 2.127, 17.492], [8.916, 6.578, 15.963], [2.625, 7.238, 18.08], [7.777, 8.262, 20.386], [4.475, 9.507, 16.745], [0.767, 5.542, 20.578], [9.518, 9.677, 20.871], [0.769, 8.263, 20.385], [7.789, 3.927, 17.942], [5.294, 5.564, 14.143], [9.521, 8.31, 22.347], [2.517, 8.311, 22.341], [7.767, 1.766, 21.963], [2.515, 3.064, 22.333], [2.403, 1.835, 17.985], [4.363, 8.305, 18.306], [9.516, 3.062, 22.338], [4.266, 0.293, 20.574], [8.052, 8.29, 16.561], [7.964, 0.373, 15.42], [5.741, 6.995, 18.076], [5.899, 4.144, 18.68], [3.033, 0.345, 16.743], [2.26, 5.601, 17.055], [4.269, 5.546, 20.57], [10.164, 6.508, 14.311], [6.014, 3.063, 22.329], [4.724, 1.557, 17.17], [2.515, 9.68, 20.867], [9.796, 0.347, 15.293], [2.522, 5.869, 22.386], [6.149, 9.479, 18.775], [7.769, 0.289, 20.579], [9.583, 3.931, 18.801], [9.527, 9.202, 18.743], [2.546, 9.678, 18.685], [2.516, 0.623, 22.389], [2.417, 4.289, 18.748], [0.764, 0.291, 20.58], [4.264, 3.019, 20.374], [6.016, 9.68, 20.866], [-0.088, 1.956, 16.591], [6.018, 5.869, 22.385], [8.589, 4.476, 15.889], [7.772, 3.014, 20.377], [7.769, 5.542, 20.574], [9.25, 7.748, 12.939], [4.189, 3.142, 18.177], [4.265, 1.769, 21.959], [4.27, 7.015, 21.964], [9.517, 5.867, 22.39], [9.518, 4.429, 20.862], [3.241, 1.038, 14.821], [0.768, 7.014, 21.969], [0.341, 7.11, 16.848], [6.02, 8.311, 22.338], [8.308, 6.063, 17.857], [4.268, 8.268, 20.382], [6.014, 0.622, 22.387], [0.819, 8.613, 18.168], [1.142, 3.891, 13.894], [2.521, 6.11, 15.184], [7.722, 6.908, 14.194], [3.479, 4.393, 14.358], [1.044, 9.809, 16.448], [6.537, 0.322, 16.974], [0.777, 2.512, 12.254], [1.308, 7.938, 14.838], [0.645, 8.311, 12.106], [0.792, 4.306, 16.722]]}, "notes_on_the_results": {"known_limit": "Where our DFT code holds a lanthanide's 4f shell in the core, it uses pslibrary's PAW files with an added f projector. That projector was set by agreement with VASP, so a repeat in VASP isn't wholly independent. "}, "run_times": ["melt and quench of 2 cells with the learned potential PET-MAD, 64 runs (154 atoms): 1,922 to 4,210 s each on 4 vCPUs (AMD EPYC, Intel Xeon).", "r²SCAN relaxation in VASP, 128 runs (154 atoms): 624 to 10,352 s each on 16 vCPUs (AMD EPYC, Intel Xeon).", "HSE06 single point in VASP, 4 runs (154 atoms): 999 to 1,909 s each on 16 vCPUs (AMD EPYC, Intel Xeon)."]}